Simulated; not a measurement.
{"formula": "RhPt2", "space_group": "Immm", "property": "electric field gradients and quadrupole couplings", "method": {"name": "r²SCAN", "program": "our DFT code", "known_error": "In our tests on 74 crystals, none a known magnet or with a U, 83 quadrupole couplings lay typically 10% from the measured ones, but small ones can be far off, and in four salts with nearly degenerate d orbitals Fe's Mössbauer splittings were mostly 1.6 to 3 times too large."}, "notes": ["The gradients are for atoms at rest. Vzz is the tensor's principal value of largest size. The gradients are calculated with harder PAW data than usual, which can change the gradients at elements other than Pt by about a tenth.", "Spin–orbit coupling is left out, which can move the gradients at and beside Pt. In our tests it moved some heavy elements' by next to nothing, and Bi's in Bi₂Se₃ by over half.", "The gradient at Pt is what is left of large parts that cancel. In our repeats of gradients over 0.3 × 10²¹ V/m² that passed our other checks, our DFT code's and VASP's sizes differed by over a quarter at 3 of 36 sites of Pd and 12 of 55 of Pt.", "The gradients are those of the magnetic state, whose order, uneven filling of the orbitals or slight distortion can give a site a gradient or an asymmetry that the structure's symmetry forbids. Where it makes a site's atoms differ, the largest is given.", "The remaining notes are on the crystal's structure and ground state.", "The magnetic orders were compared without spin–orbit coupling, which is strong on Rh, and can change which is lowest.", "r²SCAN can give a metal moments that are too large, or that the real one lacks, and can choose the wrong order."], "caution": "Some of these results are doubtful; see the notes after them.", "structure": {"cell": {"a": 2.757, "b": 3.919, "c": 8.287}, "sites": [["Rh", "2a", 0, 0, 0], ["Pt", "4i", 0, 0, 0.3351]], "relaxed_in": "r²SCAN", "starting_structure": "a calculated one from the Alexandria database"}, "values": {"sites": {"Rh": {"Vzz_1e21_V_per_m2": 0.86, "asymmetry": 0.76}}}, "ground_state": {"method": "r²SCAN", "program": "our DFT code", "energy_above_hull_meV_per_atom": 0, "magnetic_order": "ferromagnetic"}, "notes_on_the_results": {"notes": ["At Pt, a coarser mesh of k-points changes the gradient by 13%.", "By Löwdin's projections, Pt's d orbitals hold 8.91 electrons, and dxy + dx²−y² − (dxz + dyz)/2 − dz² is −0.02, with z along the axis of Vzz. These counts move charge from anions to cations, so they compare only between sites with like neighbours, and to about 0.03 electron. A positive imbalance makes Vzz more positive, but uneven p orbitals, which aren't counted, often outweigh it.", "At Rh, a coarser mesh of k-points may change the gradient by up to a quarter, or by 0.04 × 10²¹ V/m² where it is small."]}, "run_times": {"this_property": ["Our DFT code, r²SCAN single point with electric field gradients, 2 runs (3 atoms, spin-polarised, 800 eV cutoff): 80 s (9,000 k-points) and 3.2 min (24,000 k-points) on 16 vCPUs (AMD EPYC).", "Our DFT code, r²SCAN single point (3 atoms, 4,608 k-points, spin-polarised): 25 s on 16 vCPUs (AMD EPYC).", "Together these used 80 vCPU-minutes."]}}